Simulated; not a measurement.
{"formula": "La3ZrSb5", "space_group": "P6_3/mcm", "property": "electric field gradients and quadrupole couplings", "method": {"name": "r²SCAN+rVV10", "program": "dft", "known_error": "In our tests on 74 crystals, 83 quadrupole couplings of various elements lay typically 10% from the measured ones, and within 25% four times in five, though small ones can be far off."}, "notes": ["The gradients are for atoms at rest. Vzz is the tensor's principal value of largest size. A coupling is the size of eQVzz/h, for the isotope's tabulated quadrupole moment Q (Stone, IAEA, INDC(NDS)-0833, 2021). A site's number counts its element's sites in the structure's order.", "Spin–orbit coupling is left out, which can move the gradients at and beside Sb. In our tests it moved some heavy elements' by next to nothing, and Bi's in Bi₂Se₃ by over half."], "caution": "Some of these results are doubtful; see the notes after them.", "structure": {"cell": {"a": 9.634, "c": 6.373}, "sites": [["La", "6g", 0.3829, 0, 0.25], ["Zr", "2b", 0, 0, 0], ["Sb", "4d", "1/3", "2/3", 0], ["Sb", "6g", 0.7414, 0, 0.25]], "relaxed_in": "r²SCAN+rVV10", "starting_structure": "a calculated one from the Materials Project"}, "values": {"sites": {"La": {"Vzz_1e21_V_per_m2": 2.55, "asymmetry": 0.09, "isotope": "139La", "quadrupole_coupling_size_MHz": 12.7, "highest_NQR_line_MHz": 2.72}, "Zr": {"Vzz_1e21_V_per_m2": -6.61, "asymmetry": 0.0, "isotope": "91Zr", "quadrupole_coupling_size_MHz": 28.1, "highest_NQR_line_MHz": 8.43}, "Sb1": {"Vzz_1e21_V_per_m2": 34.5, "asymmetry": 0.0, "Vzz_axis": "along c (towards a neighbouring Sb)", "isotope": "121Sb", "quadrupole_coupling_size_MHz": 452, "highest_NQR_line_MHz": 136}, "Sb2": {"Vzz_1e21_V_per_m2": 5.24, "asymmetry": 0.63, "Vzz_axis": "along c", "isotope": "121Sb", "quadrupole_coupling_size_MHz": 68.8, "highest_NQR_line_MHz": 19.4}}}, "ground_state": {"method": "r²SCAN+rVV10", "program": "dft", "energy_above_hull_meV_per_atom": 0, "magnetic_order": "none"}, "notes_on_the_results": {"notes": ["At Sb2, a coarser mesh of k-points changes the gradient by 8%.", "By Löwdin's projections, Sb1's p orbital along the axis of Vzz holds 0.97 electrons, and the two across it 1.30 each on average; Sb2's p orbital along the axis of Vzz holds 1.21 electrons, and the two across it 1.24 each on average. These counts move charge from anions to cations, so they compare only between sites with like neighbours, and to about 0.03 electron. In our tests such counts followed large changes of a gradient, but not always those of about 10%.", "At La and Zr, a coarser mesh of k-points may change the gradient by up to a quarter, or by 0.04 × 10²¹ V/m² where it is small."]}, "run_times": {"this_property": ["r²SCAN+rVV10 single point with electric field gradients, 2 runs (18 atoms): 14 s (200 k-points) and 26 s (490 k-points) on 16 vCPUs (AMD EPYC).", "r²SCAN+rVV10 single point (18 atoms, 200 k-points): 20 s on 16 vCPUs (AMD EPYC).", "Together these used 16 vCPU-minutes."]}}